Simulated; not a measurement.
{"formula": "Ca2LaAu", "space_group": "Cmcm", "property": "a calculation that gave no result", "of": {"calculation": "magnetocrystalline anisotropy", "settings": {"functional": "r2SCAN", "self-consistent": false}}, "method": {"name": "magnetocrystalline anisotropy, for the crystal as relaxed in r²SCAN", "program": "dft"}, "notes": ["The remaining notes are on the crystal's structure and ground state.", "r²SCAN can give a metal moments that are too large, or that the real one lacks, and can choose the wrong order."], "caution": "The crystal's structure or ground state is in some doubt; see the notes after the results.", "structure": {"cell": {"a": 3.962, "b": 13.231, "c": 10.178}, "sites": [["Ca", "8f", 0, 0.1436, 0.0693], ["La", "4c", 0, 0.4297, 0.25], ["Au", "4c", 0, 0.7561, 0.25]], "relaxed_in": "r²SCAN", "starting_structure": "a calculated one from the Alexandria database"}, "ground_state": {"method": "r²SCAN", "program": "dft", "energy_above_hull_meV_per_atom": 55, "magnetic_order": "ferromagnetic", "kind_of_order_is_decided_in_this_method": false}, "notes_on_the_results": {"notes": ["The anisotropy is not settled, since the spins' response to spin–orbit coupling could not be solved.", "The remaining notes are on the crystal's structure and ground state.", "The magnetic order is undecided, since a rougher run with opposed spins, which are slight within the atomic spheres, ended near or below parallel spins and wasn't followed up."]}, "run_times": {"this_calculation": ["r²SCAN single point with force-theorem magnetic anisotropy, stopped by an error (8 atoms, 192 k-points, spin-polarised): 1.8 min on 16 vCPUs (Intel Xeon)."]}}